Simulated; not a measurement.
{"material": "amorphous SiO₂/largely crystalline HfO₂ with an oxide layer of 50% In and 50% Nb", "family": "dipole layers between amorphous silica and largely crystalline hafnia", "design": {"dopant": "Nb", "codopant": "In", "share": 50}, "added_cations_1e14_per_cm2": {"In": 3.63, "Nb": 3.63}, "method": "Learned potentials made this structure. NEP89 quenched the two films, and PET-MAD relaxed them, and then, with every mass set to 25 u, melted the middle of the stack at 5000 K, held it at 3200 K for 4.5 ps, cooled it to 1400 K in 9 ps and then to 100 K, and relaxed it. r²SCAN at 500 eV (PAW, Γ point, dipole correction) then relaxed it for up to 12 steps, towards 0.12 eV/Å. Atoms tagged 0 stayed where the potentials put them, and those tagged 2 moved as one body. The undoped stacks' and crystalline oxides' values were calculated beforehand in the DFT code, with the same PAW files. A threshold shift is the vacuum step of a blank, which is the same stack with a layer of HfO₂, less this stack's.", "check_against_measurements": "This method missed its check: for six elements, differences between mean shifts were 0.32 V off, where 0.25 was allowed and predicting no change gives 0.44. That supports a large change's direction, and not its size. The other quantities are unchecked. No measured shift was compared for In. No measured shift was compared for Nb.", "limits": "There is no silicon channel, gate metal or fixed charge, and the layer was put at the interface by hand. The potentials have no explicit long-range electrostatics. PET-MAD's energies favour large dipoles more than r²SCAN's do, so it probably exaggerates differences between layers. The slab's free faces can set its gap. The melt's height is fixed by an assumed volume for each oxide, which the added thickness mostly repeats.", "note": "This is one small glass. Its step scatters from glass to glass by 0.6 to 1.2 V, depending on the layer, so only the mean of many is a prediction. A state's shares are as the DFT code divides it among the atoms, and another division would give other shares.", "zero_of_the_shifts": "The blank only adds HfO₂ to HfO₂, which should shift nothing, yet its vacuum step lies 0.26 ± 0.05 V from that of the stack with no layer, for an unknown cause. So the zero of these shifts is unsure by about that much, and those from the blank were mostly more negative than the measured ones. This layer's mean shift is negative from the blank and positive from the stack with no layer, so the calculation doesn't show which way it moves a threshold.", "threshold_shift_of_all_cells_V": {"mean": -0.036, "standard_error": 0.068, "cells": 126, "mean_from_the_stack_with_no_layer": 0.229}, "r2SCAN": {"vacuum_step_hafnia_less_silica_eV": -1.198, "slab_gap_eV": 3.101, "highest_filled_state_shares": {"Si": 0.0, "O": 0.95, "Hf": 0.04, "Nb": 0.01, "In": 0.0}, "lowest_empty_state_shares": {"Si": 0.01, "O": 0.37, "Hf": 0.02, "Nb": 0.48, "In": 0.13}, "threshold_shift_V": -0.329, "largest_force_left_eV_per_angstrom": 0.085, "dopants": {"In": {"effective_coordination_number": 4.66, "oxygen_bond_angstrom": 2.096, "share_of_its_oxygens_on_Si": 0.28, "share_of_its_oxygens_on_Hf": 0.72}, "Nb": {"effective_coordination_number": 5.27, "oxygen_bond_angstrom": 1.96, "share_of_its_oxygens_on_Si": 0.17, "share_of_its_oxygens_on_Hf": 0.61}}, "Si_O_Si_bridges": 44, "oxygens_on_one_Si": 8, "O_O_bonds": 0}, "structure_from_the_learned_potentials": {"cell_angstrom": [10.5, 10.5, 30.0], "elements": "Si Si O O Si O Si O Si Si O O O O O O Si O O Si O O Si O O O O O Si O O O O Si O O Si Si O O Si O Si Si O O Si Si O O O O O O Si O O O O O O O Si O O Si O Si Si O O Si O O O Hf Hf O Hf Hf O Hf Hf O O O O O O Hf O O O O O O O O O Hf Hf O O O Hf Hf O O O Hf O O O O Hf O Hf O O Hf Hf O Hf Hf Hf Hf O O O O O Hf O Hf O O O O O Hf O O O Hf Nb In Nb In In O O Nb O O O O Nb O O O O O O O In O O O", "tags": "101011110001111000100001101100000001100111100011101010011100011000010001112212221112122122111221222121121112122221211122121121211122221121211122111111111111111111111111", "positions_angstrom": [[9.797, 6.48, 11.878], [3.743, 7.962, 6.443], [8.632, 0.899, 15.286], [6.683, 7.696, 8.338], [9.47, 7.3, 14.723], [1.419, 7.989, 9.706], [6.486, 9.888, 12.355], [2.706, 5.613, 9.51], [7.82, 4.75, 7.496], [2.595, 2.684, 7.772], [5.491, 1.182, 6.609], [2.409, 3.425, 11.789], [5.859, 6.023, 13.309], [5.213, 10.476, 13.173], [6.088, 10.14, 10.795], [7.615, 5.301, 9.014], [2.109, 6.927, 8.752], [10.08, 1.79, 8.609], [6.048, 6.696, 10.739], [6.416, 6.373, 9.222], [4.412, 10.348, 8.571], [3.906, 3.559, 8.092], [4.159, 0.345, 7.035], [7.879, 0.047, 12.931], [6.749, 8.328, 12.594], [9.396, 4.462, 7.333], [4.645, 2.601, 12.938], [4.135, 1.447, 10.722], [6.806, 7.455, 6.726], [1.114, 6.364, 7.62], [6.284, 1.548, 9.106], [2.072, 2.208, 9.209], [2.573, 7.153, 5.591], [4.028, 4.717, 9.213], [5.128, 5.672, 8.56], [8.22, 6.09, 11.993], [10.465, 8.694, 9.719], [6.64, 1.864, 7.54], [7.368, 5.939, 6.471], [0.198, 5.187, 11.362], [0.79, 3.709, 11.858], [10.287, 6.876, 13.386], [9.09, 10.387, 14.035], [9.496, 8.738, 6.798], [3.752, 9.564, 6.143], [1.523, 3.654, 7.099], [4.558, 1.275, 13.891], [0.639, 1.472, 9.756], [4.573, 4.046, 10.594], [0.493, 5.216, 5.403], [7.947, 6.756, 14.654], [6.892, 3.44, 7.263], [0.367, 3.624, 13.408], [9.544, 8.254, 8.359], [1.056, 6.641, 6.028], [9.785, 7.857, 10.958], [0.364, 10.312, 9.961], [0.226, 2.4, 11.026], [3.296, 7.754, 8.007], [2.926, 1.389, 6.882], [8.011, 1.134, 7.143], [9.297, 8.916, 14.723], [3.911, 2.877, 11.496], [10.473, 7.84, 5.846], [5.292, 7.533, 6.11], [9.605, 1.288, 7.115], [10.063, 10.273, 6.733], [5.194, 0.592, 9.818], [0.107, 3.94, 6.395], [7.954, 8.522, 6.256], [10.096, 2.412, 6.006], [6.752, 6.769, 12.179], [5.728, 2.353, 21.028], [7.1, 9.786, 17.179], [1.903, 3.99, 22.78], [8.622, 0.489, 24.162], [7.034, 2.346, 19.438], [4.621, 7.494, 22.586], [3.376, 0.491, 24.171], [6.037, 2.24, 23.061], [5.329, 7.098, 18.716], [1.105, 8.946, 18.749], [1.796, 2.072, 18.481], [9.873, 3.993, 22.576], [0.623, 2.419, 20.878], [9.872, 0.492, 22.58], [4.672, 2.244, 24.538], [8.549, 2.356, 20.783], [4.622, 0.495, 22.584], [0.789, 5.741, 23.062], [9.085, 3.706, 15.924], [1.447, 0.318, 19.396], [2.634, 3.915, 18.868], [9.87, 7.492, 22.576], [1.902, 7.493, 22.781], [4.373, 9.422, 16.071], [9.92, 2.244, 24.536], [7.48, 9.242, 24.585], [7.479, 5.737, 24.59], [8.894, 0.48, 17.374], [6.036, 9.241, 23.064], [0.543, 5.634, 20.904], [1.061, 1.523, 16.395], [2.229, 2.241, 24.597], [9.628, 7.184, 20.534], [9.981, 0.76, 20.391], [3.228, 5.687, 20.448], [2.23, 9.242, 24.596], [10.455, 9.153, 20.65], [3.374, 7.491, 24.173], [7.151, 0.491, 22.77], [4.622, 3.998, 22.586], [1.902, 0.491, 22.783], [5.778, 9.146, 20.931], [0.789, 2.241, 23.065], [7.121, 1.868, 17.388], [6.901, 5.714, 19.302], [5.738, 5.859, 20.963], [9.921, 9.237, 24.536], [8.625, 7.487, 24.162], [9.755, 3.961, 20.373], [7.478, 2.238, 24.585], [4.227, 0.285, 20.526], [4.268, 7.548, 20.535], [0.788, 9.24, 23.064], [5.359, 0.417, 17.158], [7.152, 3.991, 22.771], [2.721, 7.648, 19.12], [10.032, 6.492, 16.035], [2.114, 8.756, 16.955], [7.148, 7.489, 22.778], [3.374, 3.991, 24.172], [9.92, 5.738, 24.533], [8.625, 3.988, 24.161], [8.447, 5.523, 20.758], [5.703, 0.796, 19.138], [4.671, 5.742, 24.548], [2.787, 6.14, 17.314], [2.228, 5.742, 24.592], [4.227, 3.817, 20.434], [0.28, 7.058, 18.852], [3.166, 9.217, 20.996], [4.673, 9.244, 24.542], [6.034, 5.739, 23.069], [9.267, 5.044, 17.104], [6.826, 9.168, 19.145], [6.329, 5.968, 15.179], [2.516, 0.03, 16.023], [0.898, 2.006, 14.411], [6.15, 4.173, 15.278], [3.438, 1.296, 17.5], [1.928, 5.742, 18.905], [5.698, 3.971, 19.065], [8.001, 7.532, 19.402], [10.091, 9.505, 17.623], [0.23, 4.558, 18.396], [3.936, 7.894, 17.341], [7.508, 5.811, 17.121], [0.009, 0.397, 13.522], [3.262, 2.019, 20.235], [4.99, 6.892, 16.035], [8.25, 0.261, 19.397], [4.466, 9.399, 18.542], [10.078, 1.798, 18.521], [7.312, 2.555, 15.453], [5.454, 1.461, 15.251], [8.288, 4.088, 18.776], [2.967, 1.065, 14.249]]}, "structure_after_r2SCAN": {"cell_angstrom": [10.5, 10.5, 30.0], "elements": "Si Si O O Si O Si O Si Si O O O O O O Si O O Si O O Si O O O O O Si O O O O Si O O Si Si O O Si O Si Si O O Si Si O O O O O O Si O O O O O O O Si O O Si O Si Si O O Si O O O Hf Hf O Hf Hf O Hf Hf O O O O O O Hf O O O O O O O O O Hf Hf O O O Hf Hf O O O Hf O O O O Hf O Hf O O Hf Hf O Hf Hf Hf Hf O O O O O Hf O Hf O O O O O Hf O O O Hf Nb In Nb In In O O Nb O O O O Nb O O O O O O O In O O O", "tags": "101011110001111000100001101100000001100111100011101010011100011000010001112212221112122122111221222121121112122221211122121121211122221121211122111111111111111111111111", "positions_angstrom": [[9.771, 6.487, 11.878], [3.743, 7.962, 6.443], [8.58, 0.9, 15.228], [6.683, 7.696, 8.338], [9.397, 7.308, 14.714], [1.41, 7.984, 9.703], [6.432, 9.867, 12.339], [2.707, 5.614, 9.511], [7.82, 4.75, 7.496], [2.595, 2.684, 7.772], [5.491, 1.182, 6.609], [2.402, 3.443, 11.762], [5.832, 5.974, 13.286], [5.151, 10.458, 13.139], [6.065, 10.119, 10.776], [7.615, 5.301, 9.014], [2.109, 6.927, 8.752], [10.08, 1.79, 8.609], [6.036, 6.701, 10.731], [6.416, 6.373, 9.222], [4.412, 10.348, 8.571], [3.906, 3.559, 8.092], [4.159, 0.345, 7.035], [7.825, 0.035, 12.888], [6.685, 8.312, 12.606], [9.396, 4.462, 7.333], [4.611, 2.589, 12.931], [4.131, 1.453, 10.707], [6.806, 7.455, 6.726], [1.114, 6.364, 7.62], [6.284, 1.548, 9.106], [2.072, 2.208, 9.209], [2.573, 7.153, 5.591], [4.028, 4.717, 9.213], [5.128, 5.672, 8.56], [8.197, 6.095, 11.983], [10.459, 8.696, 9.722], [6.64, 1.864, 7.54], [7.368, 5.939, 6.471], [0.18, 5.201, 11.358], [0.784, 3.724, 11.843], [10.239, 6.88, 13.39], [9.042, 10.387, 13.98], [9.496, 8.738, 6.798], [3.752, 9.564, 6.143], [1.523, 3.654, 7.099], [4.493, 1.251, 13.861], [0.639, 1.472, 9.756], [4.578, 4.045, 10.589], [0.493, 5.216, 5.403], [7.872, 6.781, 14.64], [6.892, 3.44, 7.263], [0.368, 3.631, 13.393], [9.544, 8.254, 8.359], [1.056, 6.641, 6.028], [9.776, 7.867, 10.963], [0.364, 10.312, 9.956], [0.222, 2.41, 11.015], [3.296, 7.754, 8.007], [2.926, 1.389, 6.882], [8.011, 1.134, 7.143], [9.253, 8.931, 14.698], [3.9, 2.88, 11.484], [10.473, 7.84, 5.846], [5.292, 7.533, 6.11], [9.605, 1.288, 7.115], [10.063, 10.273, 6.733], [5.19, 0.593, 9.813], [0.107, 3.94, 6.395], [7.954, 8.522, 6.256], [10.096, 2.412, 6.006], [6.721, 6.756, 12.182], [5.617, 2.251, 20.977], [7.02, 9.727, 17.108], [1.796, 3.907, 22.737], [8.516, 0.406, 24.119], [6.936, 2.274, 19.384], [4.514, 7.411, 22.544], [3.269, 0.408, 24.129], [5.93, 2.157, 23.019], [5.2, 6.967, 18.669], [0.995, 8.853, 18.693], [1.712, 1.972, 18.452], [9.766, 3.91, 22.533], [0.522, 2.342, 20.833], [9.765, 0.408, 22.537], [4.565, 2.161, 24.495], [8.446, 2.281, 20.725], [4.515, 0.411, 22.541], [0.682, 5.658, 23.019], [9.017, 3.715, 15.876], [1.325, 0.219, 19.36], [2.557, 3.827, 18.818], [9.764, 7.409, 22.534], [1.795, 7.41, 22.739], [4.271, 9.345, 16.011], [9.813, 2.16, 24.493], [7.373, 9.159, 24.543], [7.372, 5.654, 24.548], [8.828, 0.417, 17.304], [5.93, 9.158, 23.021], [0.438, 5.559, 20.861], [0.949, 1.418, 16.342], [2.122, 2.158, 24.554], [9.52, 7.108, 20.49], [9.886, 0.675, 20.343], [3.12, 5.598, 20.422], [2.123, 9.158, 24.554], [10.34, 9.062, 20.6], [3.267, 7.408, 24.131], [7.044, 0.408, 22.727], [4.515, 3.915, 22.543], [1.795, 0.408, 22.741], [5.692, 9.07, 20.882], [0.682, 2.157, 23.022], [7.052, 1.813, 17.341], [6.795, 5.636, 19.261], [5.634, 5.772, 20.921], [9.814, 9.154, 24.493], [8.519, 7.404, 24.12], [9.653, 3.883, 20.33], [7.372, 2.155, 24.542], [4.154, 0.21, 20.488], [4.174, 7.467, 20.49], [0.681, 9.157, 23.022], [5.278, 0.336, 17.088], [7.045, 3.908, 22.729], [2.615, 7.567, 19.092], [9.951, 6.499, 16.028], [2.025, 8.673, 16.917], [7.042, 7.406, 22.735], [3.267, 3.908, 24.13], [9.814, 5.655, 24.49], [8.518, 3.905, 24.118], [8.342, 5.444, 20.711], [5.612, 0.726, 19.069], [4.564, 5.658, 24.505], [2.664, 6.056, 17.276], [2.122, 5.658, 24.55], [4.124, 3.732, 20.391], [0.167, 6.968, 18.805], [3.088, 9.148, 20.943], [4.566, 9.16, 24.5], [5.928, 5.655, 23.026], [9.198, 5.033, 17.079], [6.746, 9.11, 19.085], [6.273, 5.928, 15.165], [2.419, -0.058, 15.949], [0.841, 1.986, 14.377], [6.079, 4.135, 15.231], [3.329, 1.172, 17.467], [1.839, 5.652, 18.881], [5.596, 3.891, 19.029], [7.887, 7.459, 19.366], [10.0, 9.434, 17.564], [0.15, 4.48, 18.366], [3.837, 7.809, 17.293], [7.414, 5.759, 17.065], [-0.05, 0.402, 13.45], [3.155, 1.926, 20.183], [4.899, 6.828, 15.994], [8.165, 0.199, 19.33], [4.416, 9.282, 18.483], [10.001, 1.722, 18.473], [7.25, 2.533, 15.429], [5.376, 1.418, 15.231], [8.193, 4.029, 18.718], [2.903, 1.038, 14.204]]}, "run_times": ["melt and quench of 2 cells with the learned potential PET-MAD, 64 runs (168 atoms): 4,223 to 6,777 s each on 4 vCPUs (AMD EPYC).", "r²SCAN relaxation, 127 runs (168 atoms): 143 to 1,041 s each on 16 vCPUs (AMD EPYC, Intel Xeon).", "HSE06 single point, 4 runs (168 atoms): 606 to 761 s each on 16 vCPUs (AMD EPYC, Intel Xeon)."]}